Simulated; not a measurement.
{"formula": "Ca3Fe2N4", "space_group": "Imm2", "property": "magnetocrystalline anisotropy and orbital moments", "method": {"name": "r²SCAN with spin–orbit coupling, in the projected form, by second variation, without the spins' canting", "program": "dft", "known_error": "Our tests hardly cover such a crystal, and so don't give its error. r²SCAN has no unique form for spins that can tilt. On 60 random magnets with small cells, in the DFT code but with older PAW data and coarser k-meshes, the spin–orbit part in its multicollinear form, which we trust less, differed from the projected form's by a median of 21%, and had the other sign for 6."}, "notes": ["These values belong to the calculated collinear order, which may well not be the real one, and another order would have others.", "The anisotropy is for 0 K, and includes the dipolar energy. We haven't tested the orbital moments against measurements.", "An element's sites are numbered as they come in the structure.", "The remaining notes are on the crystal's structure and ground state.", "r²SCAN can choose the wrong magnetic order, or give one to a crystal that really has none."], "caution": "Some of these results are doubtful; see the notes after them.", "values": {"anisotropy_constant_MJ_per_m3": 0.12, "anisotropy_energy_meV_per_magnetic_atom": 0.054, "easy_axis": "c", "hard_axis": "a", "direction_is_clear_of_the_known_error": null, "orbital_moments_μB": {"spins along c": {"Fe": 0.027, "N3": 0.002}, "spins along b": {"Fe": 0.036, "N3": -0.005}}}, "structure": {"cell": {"a": 4.822, "b": 10.27, "c": 5.906}, "sites": [["Ca", "2a", 0, 0, 0], ["Ca", "4d", 0, 0.3124, 0.2837], ["Fe", "4d", 0, 0.3846, 0.806], ["N", "2b", 0, 0.5, 0.0287], ["N", "2b", 0, 0.5, 0.5681], ["N", "4d", 0, 0.2211, 0.87]], "relaxed_in": "r²SCAN", "starting_structure": "a calculated one from the Materials Project"}, "ground_state": {"method": "r²SCAN", "program": "dft", "energy_above_hull_meV_per_atom": 88, "magnetic_order": "antiferromagnetic"}, "notes_on_the_results": {"notes": ["In the calculated order, spins are opposed in all of the Fe–Fe pairs at 2.37 Å. The real crystal's pattern can be another.", "These values may be far off, even in sign, since it is an insulator whose Fe has 4 of one spin's d orbitals, and 1 of the other's, over 80% full.", "Spin–orbit coupling is added to the collinear state by second variation. In r²SCAN the spin moments within atomic spheres are Fe ±1.77, N3 ±0.05 μB. Without spin–orbit coupling, and on a rough k-mesh, the gap is about 0.9 eV.", "The easiest direction comes out as c. Spins along b cost 0.054 meV per magnetic atom more, and along a, the hardest, 0.204. The barrier between the first two is K = 0.118 MJ/m³. In our tests on insulators semilocal functionals have missed by as much as this K, so which direction is easiest is in some doubt. The order has less symmetry than the crystal, and this is for the domain whose spins are reversed by the shortest step along [1 1 −1] and kept by that along [111].", "In meV per magnetic atom, the energy along b less that along c is made of +0.0388 from spin–orbit coupling in second variation and +0.0150 from the dipolar fields between the atoms (without a sample's shape). Half the change in each element's spin–orbit energy is Ca −0.0012, Fe +0.0398, N +0.0002. That splits what two elements cause together equally between them, and would add up to the first part if second order were exact.", "Orbital moments are means over a site's atoms, projected on orthogonalised (Löwdin) atomic orbitals, in second variation, and positive where parallel to the atom's spin.", "The dipolar part is summed over the spin density of the run without spin–orbit coupling. It leaves out each atom's field on itself, taking an atom to be all the points that lie nearest to it. With touching spheres as the atoms, it would be +0.0208 meV per magnetic atom, in place of +0.0150.", "In its projected form, r²SCAN sees the spin density only along the direction that is being tested, so a tilt of the spins away from that direction has no exchange field. Symmetry lets the spins cant when they lie along some of these directions. The projected form leaves out the energy of that canting, which can exceed the whole anisotropy, and reverse its sign. Second variation in the multicollinear form, which includes canting but can also give an ion a false anisotropy, above all one of spin ½, would make the whole energy along b less that along c +0.146 meV per magnetic atom, in place of +0.054.", "The finest k-mesh has 504 points, with a smearing of 0.05 eV. The directions are compared by their free energies at that smearing. The PAW data and the cutoff, of 561 eV, are the defaults of the DFT code.", "The remaining notes are on the crystal's structure and ground state.", "Without a U, the gap in r²SCAN of a compound with moments on an open d shell can be several times too narrow."]}, "run_times": {"this_property": ["r²SCAN single point (18 atoms, 63 k-points, spin-polarised): 64 s on 4 vCPUs (Intel Xeon).", "NumPy and SciPy, dipolar sum over the spin density: 18 s on 4 vCPUs (Intel Xeon).", "r²SCAN single point with force-theorem magnetic anisotropy, continued from the converged state, 2 runs (18 atoms, 63 k-points, 504-point k-mesh for the non-self-consistent bands, spin-polarised): 20 to 21 min each on 4 vCPUs (Intel Xeon).", "Together these used 2.9 vCPU-hours."]}}